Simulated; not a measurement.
{"formula": "Rb2(C6HO4Cl2)2(C6H2O4Cl2)·6H2O", "space_group": "P-1", "property": "a calculation that gave no result", "of": {"calculation": "the study of doping limits"}, "method": {"name": "the study of doping limits, for the crystal as relaxed in r²SCAN+rVV10", "program": "VASP 6.6.1"}, "notes": ["The remaining notes are on the crystal's structure and ground state.", "The gap in r²SCAN+rVV10 is typically 20 to 30% too narrow, by our tests."], "caution": "The crystal's structure or ground state is in some doubt; see the notes after the results.", "structure": {"cell": {"a": 9.085, "b": 9.1, "c": 9.418, "alpha": 93.26, "beta": 97.67, "gamma": 117.9}, "sites": [["Rb", "2i", 0.1701, 0.2611, 0.0512], ["H", "2i", -0.0067, 0.3363, 0.5475], ["H", "2i", 0.0455, 0.9397, 0.7001], ["H", "2i", 0.0871, 0.2219, 0.4119], ["H", "2i", 0.162, 0.4857, 0.5195], ["H", "2i", 0.144, 0.0445, 0.3989], ["H", "2i", 0.2314, 0.4001, 0.7164], ["H", "2i", 0.3674, 0.5553, 0.8281], ["H", "2i", 0.433, 0.3697, 0.804], ["C", "2i", 0.3122, 0.7909, 0.1621], ["C", "2i", 0.312, 0.9444, 0.1365], ["C", "2i", 0.3334, 0.9862, 0.4679], ["C", "2i", 0.3564, 0.8362, 0.4933], ["C", "2i", 0.3688, 0.9141, 0.8174], ["C", "2i", 0.3713, 0.0689, 0.804], ["C", "2i", 0.4578, 0.7773, 0.1804], ["C", "2i", 0.4743, 0.1406, 0.4757], ["C", "2i", 0.4843, 0.1021, 0.1468], ["O", "2i", 0.0765, 0.1343, 0.3374], ["O", "2i", 0.1125, 0.3716, 0.5447], ["O", "2i", 0.1769, 0.952, 0.4414], ["O", "2i", 0.1826, 0.9565, 0.1061], ["O", "2i", 0.2282, 0.6986, 0.4847], ["O", "2i", 0.2446, 0.0901, 0.7807], ["O", "2i", 0.3087, 0.432, 0.8102], ["O", "2i", 0.4521, 0.6328, 0.1877], ["O", "2i", 0.4818, 0.2336, 0.1216], ["Cl", "2i", 0.1192, 0.6162, 0.1529], ["Cl", "2i", 0.1755, 0.7351, 0.7981], ["Cl", "2i", 0.4555, 0.3169, 0.4522]], "relaxed_in": "r²SCAN+rVV10", "starting_structure": "a measured one from the Crystallography Open Database"}, "ground_state": {"method": "r²SCAN+rVV10", "program": "our DFT code", "energy_above_hull_meV_per_atom": 216, "magnetic_order": "none"}, "notes_on_the_results": {"notes": ["It was stopped before it finished.", "The remaining notes are on the crystal's structure and ground state.", "Its volume ends 7% smaller than in the measured structure from which it began.", "The crystal's strongest bonds, judged by their lengths, formed layers before its relaxation, and now form a three-dimensional network."]}, "run_times": {"this_calculation": ["Our DFT code, r²SCAN single point, 2 runs (60 atoms): 12 s (18 k-points) and 28 s (60 k-points) on 16 vCPUs (AMD EPYC).", "Our DFT code, r²SCAN single point with band energies, 3 runs (60 atoms): from 18 s (18 k-points, bands at 22 k-points) to 38 s (18 k-points, bands at 96 k-points) on 16 vCPUs, summing to 77 s.", "Our DFT code, r²SCAN DFPT Γ-point phonons, permittivity and Born charges with their ground state (60 atoms, 48 k-points, further k-points of its own for the field's response): 13 min on 16 vCPUs (AMD EPYC).", "Our DFT code, HSE06 single point with band energies (60 atoms, 18 k-points, bands at 1 k-point): 6.0 min on 32 vCPUs (AMD EPYC).", "pydefect, finite-size charge corrections, 561 runs: 2 to 5 s each on 4 vCPUs, summing to 29 min."]}}